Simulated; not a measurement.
{"material": "monolayer PdS₂ on TiC(100)", "family": "contacts to monolayer semiconductors", "design": {"channel": "PdS2", "contact": "TiC", "face": null}, "system": "monolayer PdS₂ on TiC(100)", "channel": "PdS₂", "contact": "TiC", "contact_structure": "rock salt", "contact_face": "(100)", "method": "One unstrained sheet on a slab of the contact, relaxed in r²SCAN+rVV10 by our DFT code, with 0.1 eV of Gaussian smearing, from a structure that the learned potential PET-MAD had chosen and relaxed. The free sheet's HSE06 band edges, with spin–orbit shifts from r²SCAN in VASP, are placed by the electrostatic potential at the sheet's innermost atoms. The values are the cells' weighted mean.", "check_against_measurements": {"summary": "Against published spectra of 18 monolayers on clean conductors (such as those of Bruix et al.), hole barriers were 0.20 eV off (root mean square, and 0.64 at worst), and the change from one channel to another 0.13 eV off, while three monolayer transistors' electron barriers (Xing et al. and Liu et al.) were 0.16 to 0.63 eV under the calculated ones. The change from one contact to another is much less sure: in those spectra it was 0.23 eV off, no better than predicting no change (0.20), and in devices, mostly of thicker flakes that were calculated as one sheet, it was 0.34 eV off against 0.42, a gain that rests on one laboratory's series, with only 5 of 14 large calculated changes measured at half their size or more. One more measured contact gave no result, as its relaxation didn't settle. A later comparison, with one spectrum each of MoSSe, WSSe, PtTe₂, phosphorene, arsenene and PbI₂ (such as that of Sakano et al.), was worse: their hole barriers were 0.38 eV off (0.73 for phosphorene), and a change of channel 0.41 eV, against 0.73 for predicting none. Beyond those, only the dichalcogenides of Mo and W, PtSe₂, InSe and GaSe were compared. The other properties, the metallic compounds and most of the other contacts weren't.", "properties": {"electron barrier": {"bar": "missed, with an error of 0.23 eV in a change of contact in spectra, against 0.20 for predicting no change, though it met the bar in devices and, over all the spectra, for a change of channel", "least_change_taken_as_resolved": "0.45 eV"}, "hole barrier": {"bar": "missed, with an error of 0.23 eV in a change of contact in spectra, against 0.20 for predicting no change, though it met the bar in devices and, over all the spectra, for a change of channel", "least_change_taken_as_resolved": "0.45 eV"}}, "failed": {"a barrier's change between two contacts, against spectra": "an error in a change of 0.23 eV, against a bar of 0.40 and 0.20 for predicting no change, though it beat that against devices"}}, "limits": "This is an ideal, clean and static contact to an undoped sheet, unlike a metal that is evaporated straight onto one. The free sheet's edges are moved rigidly, which leaves out the contact's screening of the gap and the mixing of their states. Barriers read from transistors can be far lower. Only pure Fe, Co and Ni have spin, and no charge density wave is looked for, though a contact's free top layer can relax into one. The sheet can shift one thin slab's work function by up to about 0.3 eV.", "caution": "Some of these results are doubtful; see the notes after them.", "definitions": "The electron barrier is the sheet's conduction edge less the Fermi level, and the hole barrier the Fermi level less its valence edge. The spacing is between the two facing planes of atoms. The work of separation parts the two without letting either relax.", "free_sheet": {"structure": "pentagonal", "lattice_A": [5.407, 5.526], "ionisation_energy_eV": 6.224, "electron_affinity_eV": 3.987}, "values": {"electron_barrier_eV": 0.568, "hole_barrier_eV": 1.669, "work_function_of_slab_underside_eV": 4.652, "vacuum_level_change_on_adding_sheet_eV": -0.016, "rigid_work_of_separation_J_per_m2": 0.597, "spacing_between_outer_planes_A": 2.731}, "cells": [{"contact_thickness": "5 planes", "contact_strains": [0.0033, -0.0183], "area_A2": 119.52, "weight": 0.5, "values": {"electron_barrier_eV": 0.589, "hole_barrier_eV": 1.648, "work_function_of_slab_underside_eV": 4.677, "vacuum_level_change_on_adding_sheet_eV": -0.018, "rigid_work_of_separation_J_per_m2": 0.599, "spacing_between_outer_planes_A": 2.729}, "largest_force_eV_per_A": 0.033, "structure_from_learned_potential": {"cell_A": [[10.814, 0.0, 0.0], [0.0, 11.052, 0.0], [0.0, 0.0, 27.06]], "symbols": ["S", "S", "Pd", "Pd", "S", "S", "S", "S", "Pd", "Pd", "S", "S", "S", "S", "Pd", "Pd", "S", "S", "S", "S", "Pd", "Pd", "S", "S", "Ti", "Ti", "Ti", "Ti", "Ti", "Ti", "Ti", "Ti", "Ti", "Ti", "Ti", "Ti", "Ti", "C", "C", "C", "C", "C", "C", "C", "C", "C", "C", "C", "C", "C", "Ti", "Ti", "Ti", "Ti", "Ti", "Ti", "Ti", "Ti", "Ti", "Ti", "Ti", "Ti", "Ti", "C", "C", "C", "C", "C", "C", "C", "C", "C", "C", "C", "C", "C", "Ti", "Ti", "Ti", "Ti", "Ti", "Ti", "Ti", "Ti", "Ti", "Ti", "Ti", "Ti", "Ti", "C", "C", "C", "C", "C", "C", "C", "C", "C", "C", "C", "C", "C", "Ti", "Ti", "Ti", "Ti", "Ti", "Ti", "Ti", "Ti", "Ti", "Ti", "Ti", "Ti", "Ti", "C", "C", "C", "C", "C", "C", "C", "C", "C", "C", "C", "C", "C", "Ti", "Ti", "Ti", "Ti", "Ti", "Ti", "Ti", "Ti", "Ti", "Ti", "Ti", "Ti", "Ti", "C", "C", "C", "C", "C", "C", "C", "C", "C", "C", "C", "C", "C"], "positions_A": [[8.813, 9.618, 19.348], [10.415, 12.298, 19.19], [10.982, 10.136, 18.655], [13.738, 12.898, 19.082], [11.741, 13.615, 18.262], [13.244, 10.656, 18.411], [8.859, 15.069, 19.372], [10.334, 17.829, 19.634], [10.999, 15.72, 18.863], [13.673, 18.444, 19.373], [11.602, 18.929, 18.418], [13.267, 16.318, 18.571], [14.118, 9.598, 19.988], [15.857, 12.353, 19.799], [16.277, 10.178, 19.206], [19.045, 12.948, 18.697], [16.862, 13.66, 18.508], [18.272, 10.78, 18.267], [14.198, 15.031, 19.92], [15.823, 17.892, 20.06], [16.336, 15.728, 19.346], [19.012, 18.499, 18.937], [16.732, 19.031, 18.565], [18.348, 16.394, 18.442], [0.829, 6.822, 15.696], [2.51, 9.372, 15.674], [-0.006, -0.013, 15.637], [1.648, 2.533, 15.697], [3.314, 5.102, 15.708], [5.006, 7.646, 15.705], [6.667, 10.209, 15.697], [4.159, 0.845, 15.644], [5.804, 3.38, 15.688], [7.498, 5.929, 15.716], [9.152, 8.502, 15.637], [8.324, 1.707, 15.645], [9.988, 4.249, 15.642], [7.091, 8.082, 15.714], [8.77, 10.625, 15.667], [6.234, 1.252, 15.684], [7.895, 3.803, 15.693], [9.571, 6.377, 15.723], [0.424, 8.952, 15.67], [2.068, 0.448, 15.682], [10.366, 2.125, 15.669], [1.232, 4.688, 15.696], [2.917, 7.244, 15.732], [4.588, 9.782, 15.709], [3.726, 2.975, 15.727], [5.403, 5.521, 15.735], [9.566, 6.376, 13.543], [0.416, 8.927, 13.543], [8.734, 10.627, 13.543], [10.398, 2.125, 13.543], [1.248, 4.676, 13.543], [2.912, 7.226, 13.543], [4.575, 9.777, 13.543], [2.08, 0.425, 13.543], [3.743, 2.976, 13.543], [5.407, 5.526, 13.543], [7.071, 8.077, 13.543], [6.239, 1.275, 13.543], [7.902, 3.826, 13.543], [4.991, 7.652, 13.557], [6.655, 10.202, 13.557], [4.159, 0.85, 13.557], [5.823, 3.401, 13.557], [7.487, 5.951, 13.557], [9.15, 8.502, 13.557], [0.0, 0.0, 13.557], [8.318, 1.7, 13.557], [9.982, 4.251, 13.557], [0.832, 6.801, 13.557], [2.496, 9.352, 13.557], [1.664, 2.55, 13.557], [3.327, 5.101, 13.557], [7.487, 5.951, 11.369], [9.15, 8.502, 11.369], [6.655, 10.202, 11.369], [8.318, 1.7, 11.369], [9.982, 4.251, 11.369], [0.832, 6.801, 11.369], [2.496, 9.352, 11.369], [0.0, 0.0, 11.369], [1.664, 2.55, 11.369], [3.327, 5.101, 11.369], [4.991, 7.652, 11.369], [4.159, 0.85, 11.369], [5.823, 3.401, 11.369], [2.912, 7.226, 11.364], [4.575, 9.777, 11.364], [2.08, 0.425, 11.364], [3.743, 2.976, 11.364], [5.407, 5.526, 11.364], [7.071, 8.077, 11.364], [8.734, 10.627, 11.364], [6.239, 1.275, 11.364], [7.902, 3.826, 11.364], [9.566, 6.376, 11.364], [0.416, 8.927, 11.364], [10.398, 2.125, 11.364], [1.248, 4.676, 11.364], [5.407, 5.526, 9.205], [7.071, 8.077, 9.205], [4.575, 9.777, 9.205], [6.239, 1.275, 9.205], [7.902, 3.826, 9.205], [9.566, 6.376, 9.205], [0.416, 8.927, 9.205], [8.734, 10.627, 9.205], [10.398, 2.125, 9.205], [1.248, 4.676, 9.205], [2.912, 7.226, 9.205], [2.08, 0.425, 9.205], [3.743, 2.976, 9.205], [0.832, 6.801, 9.192], [2.496, 9.352, 9.192], [0.0, 0.0, 9.192], [1.664, 2.55, 9.192], [3.327, 5.101, 9.192], [4.991, 7.652, 9.192], [6.655, 10.202, 9.192], [4.159, 0.85, 9.192], [5.823, 3.401, 9.192], [7.487, 5.951, 9.192], [9.15, 8.502, 9.192], [8.318, 1.7, 9.192], [9.982, 4.251, 9.192], [3.327, 5.101, 7.103], [4.991, 7.652, 7.103], [2.496, 9.352, 7.103], [4.159, 0.85, 7.103], [5.823, 3.401, 7.103], [7.487, 5.951, 7.103], [9.15, 8.502, 7.103], [6.655, 10.202, 7.103], [8.318, 1.7, 7.103], [9.982, 4.251, 7.103], [0.832, 6.801, 7.103], [0.0, 0.0, 7.103], [1.664, 2.55, 7.103], [9.566, 6.376, 7.0], [0.416, 8.927, 7.0], [8.734, 10.627, 7.0], [10.398, 2.125, 7.0], [1.248, 4.676, 7.0], [2.912, 7.226, 7.0], [4.575, 9.777, 7.0], [2.08, 0.425, 7.0], [3.743, 2.976, 7.0], [5.407, 5.526, 7.0], [7.071, 8.077, 7.0], [6.239, 1.275, 7.0], [7.902, 3.826, 7.0]]}, "structure_after_dft": {"cell_A": [[10.814, 0.0, 0.0], [0.0, 11.052, 0.0], [0.0, 0.0, 27.06]], "symbols": ["S", "S", "Pd", "Pd", "S", "S", "S", "S", "Pd", "Pd", "S", "S", "S", "S", "Pd", "Pd", "S", "S", "S", "S", "Pd", "Pd", "S", "S", "Ti", "Ti", "Ti", "Ti", "Ti", "Ti", "Ti", "Ti", "Ti", "Ti", "Ti", "Ti", "Ti", "C", "C", "C", "C", "C", "C", "C", "C", "C", "C", "C", "C", "C", "Ti", "Ti", "Ti", "Ti", "Ti", "Ti", "Ti", "Ti", "Ti", "Ti", "Ti", "Ti", "Ti", "C", "C", "C", "C", "C", "C", "C", "C", "C", "C", "C", "C", "C", "Ti", "Ti", "Ti", "Ti", "Ti", "Ti", "Ti", "Ti", "Ti", "Ti", "Ti", "Ti", "Ti", "C", "C", "C", "C", "C", "C", "C", "C", "C", "C", "C", "C", "C", "Ti", "Ti", "Ti", "Ti", "Ti", "Ti", "Ti", "Ti", "Ti", "Ti", "Ti", "Ti", "Ti", "C", "C", "C", "C", "C", "C", "C", "C", "C", "C", "C", "C", "C", "Ti", "Ti", "Ti", "Ti", "Ti", "Ti", "Ti", "Ti", "Ti", "Ti", "Ti", "Ti", "Ti", "C", "C", "C", "C", "C", "C", "C", "C", "C", "C", "C", "C", "C"], "positions_A": [[8.831, 9.558, 19.388], [10.433, 12.233, 19.201], [10.992, 10.084, 18.652], [13.749, 12.862, 19.08], [11.739, 13.572, 18.254], [13.257, 10.616, 18.359], [8.88, 15.019, 19.441], [10.365, 17.778, 19.654], [11.009, 15.663, 18.895], [13.695, 18.396, 19.284], [11.603, 18.881, 18.365], [13.281, 16.249, 18.543], [14.136, 9.522, 19.96], [15.85, 12.287, 19.841], [16.296, 10.131, 19.193], [19.066, 12.906, 18.75], [16.874, 13.594, 18.532], [18.303, 10.748, 18.275], [14.209, 14.98, 19.948], [15.823, 17.833, 20.05], [16.354, 15.679, 19.334], [19.043, 18.442, 18.945], [16.765, 18.983, 18.548], [18.386, 16.335, 18.456], [0.826, 6.824, 15.673], [2.509, 9.377, 15.656], [-0.009, -0.004, 15.615], [1.643, 2.539, 15.66], [3.317, 5.101, 15.686], [5.004, 7.654, 15.683], [6.671, 10.209, 15.66], [4.161, 0.851, 15.626], [5.809, 3.382, 15.658], [7.498, 5.93, 15.679], [9.154, 8.504, 15.619], [8.326, 1.704, 15.623], [9.981, 4.252, 15.622], [7.094, 8.08, 15.743], [8.768, 10.624, 15.676], [6.235, 1.255, 15.709], [7.901, 3.8, 15.721], [9.571, 6.377, 15.742], [0.417, 8.956, 15.697], [2.07, 0.444, 15.707], [10.365, 2.127, 15.684], [1.226, 4.686, 15.729], [2.921, 7.245, 15.764], [4.589, 9.784, 15.734], [3.732, 2.968, 15.753], [5.403, 5.516, 15.766], [9.566, 6.376, 13.523], [0.416, 8.927, 13.523], [8.734, 10.627, 13.523], [10.398, 2.125, 13.523], [1.248, 4.676, 13.523], [2.912, 7.226, 13.523], [4.575, 9.777, 13.523], [2.08, 0.425, 13.523], [3.743, 2.976, 13.523], [5.407, 5.526, 13.523], [7.071, 8.077, 13.523], [6.239, 1.275, 13.523], [7.902, 3.826, 13.523], [4.991, 7.652, 13.548], [6.655, 10.202, 13.548], [4.159, 0.85, 13.548], [5.823, 3.401, 13.548], [7.487, 5.951, 13.548], [9.15, 8.502, 13.548], [0.0, 0.0, 13.548], [8.318, 1.7, 13.548], [9.982, 4.251, 13.548], [0.832, 6.801, 13.548], [2.496, 9.352, 13.548], [1.664, 2.55, 13.548], [3.327, 5.101, 13.548], [7.487, 5.951, 11.372], [9.15, 8.502, 11.372], [6.655, 10.202, 11.372], [8.318, 1.7, 11.372], [9.982, 4.251, 11.372], [0.832, 6.801, 11.372], [2.496, 9.352, 11.372], [0.0, 0.0, 11.372], [1.664, 2.55, 11.372], [3.327, 5.101, 11.372], [4.991, 7.652, 11.372], [4.159, 0.85, 11.372], [5.823, 3.401, 11.372], [2.912, 7.226, 11.367], [4.575, 9.777, 11.367], [2.08, 0.425, 11.367], [3.743, 2.976, 11.367], [5.407, 5.526, 11.367], [7.071, 8.077, 11.367], [8.734, 10.627, 11.367], [6.239, 1.275, 11.367], [7.902, 3.826, 11.367], [9.566, 6.376, 11.367], [0.416, 8.927, 11.367], [10.398, 2.125, 11.367], [1.248, 4.676, 11.367], [5.407, 5.526, 9.222], [7.071, 8.077, 9.222], [4.575, 9.777, 9.222], [6.239, 1.275, 9.222], [7.902, 3.826, 9.222], [9.566, 6.376, 9.222], [0.416, 8.927, 9.222], [8.734, 10.627, 9.222], [10.398, 2.125, 9.222], [1.248, 4.676, 9.222], [2.912, 7.226, 9.222], [2.08, 0.425, 9.222], [3.743, 2.976, 9.222], [0.832, 6.801, 9.19], [2.496, 9.352, 9.19], [0.0, 0.0, 9.19], [1.664, 2.55, 9.19], [3.327, 5.101, 9.19], [4.991, 7.652, 9.19], [6.655, 10.202, 9.19], [4.159, 0.85, 9.19], [5.823, 3.401, 9.19], [7.487, 5.951, 9.19], [9.15, 8.502, 9.19], [8.318, 1.7, 9.19], [9.982, 4.251, 9.19], [3.327, 5.101, 7.105], [4.991, 7.652, 7.105], [2.496, 9.352, 7.105], [4.159, 0.85, 7.105], [5.823, 3.401, 7.105], [7.487, 5.951, 7.105], [9.15, 8.502, 7.105], [6.655, 10.202, 7.105], [8.318, 1.7, 7.105], [9.982, 4.251, 7.105], [0.832, 6.801, 7.105], [0.0, 0.0, 7.105], [1.664, 2.55, 7.105], [9.566, 6.376, 6.998], [0.416, 8.927, 6.998], [8.734, 10.627, 6.998], [10.398, 2.125, 6.998], [1.248, 4.676, 6.998], [2.912, 7.226, 6.998], [4.575, 9.777, 6.998], [2.08, 0.425, 6.998], [3.743, 2.976, 6.998], [5.407, 5.526, 6.998], [7.071, 8.077, 6.998], [6.239, 1.275, 6.998], [7.902, 3.826, 6.998]]}}, {"contact_thickness": "6 planes", "contact_strains": [0.0033, -0.0183], "area_A2": 119.52, "weight": 0.5, "values": {"electron_barrier_eV": 0.546, "hole_barrier_eV": 1.691, "work_function_of_slab_underside_eV": 4.627, "vacuum_level_change_on_adding_sheet_eV": -0.014, "rigid_work_of_separation_J_per_m2": 0.594, "spacing_between_outer_planes_A": 2.733}, "largest_force_eV_per_A": 0.031, "structure_from_learned_potential": {"cell_A": [[10.814, 0.0, 0.0], [0.0, 11.052, 0.0], [0.0, 0.0, 29.243]], "symbols": ["S", "S", "Pd", "Pd", "S", "S", "S", "S", "Pd", "Pd", "S", "S", "S", "S", "Pd", "Pd", "S", "S", "S", "S", "Pd", "Pd", "S", "S", "Ti", "Ti", "Ti", "Ti", "Ti", "Ti", "Ti", "Ti", "Ti", "Ti", "Ti", "Ti", "Ti", "C", "C", "C", "C", "C", "C", "C", "C", "C", "C", "C", "C", "C", "Ti", "Ti", "Ti", "Ti", "Ti", "Ti", "Ti", "Ti", "Ti", "Ti", "Ti", "Ti", "Ti", "C", "C", "C", "C", "C", "C", "C", "C", "C", "C", "C", "C", "C", "Ti", "Ti", "Ti", "Ti", "Ti", "Ti", "Ti", "Ti", "Ti", "Ti", "Ti", "Ti", "Ti", "C", "C", "C", "C", "C", "C", "C", "C", "C", "C", "C", "C", "C", "Ti", "Ti", "Ti", "Ti", "Ti", "Ti", "Ti", "Ti", "Ti", "Ti", "Ti", "Ti", "Ti", "C", "C", "C", "C", "C", "C", "C", "C", "C", "C", "C", "C", "C", "Ti", "Ti", "Ti", "Ti", "Ti", "Ti", "Ti", "Ti", "Ti", "Ti", "Ti", "Ti", "Ti", "C", "C", "C", "C", "C", "C", "C", "C", "C", "C", "C", "C", "C", "Ti", "Ti", "Ti", "Ti", "Ti", "Ti", "Ti", "Ti", "Ti", "Ti", "Ti", "Ti", "Ti", "C", "C", "C", "C", "C", "C", "C", "C", "C", "C", "C", "C", "C"], "positions_A": [[7.147, 7.069, 21.531], [8.752, 9.748, 21.375], [9.317, 7.586, 20.84], [12.074, 10.348, 21.268], [10.077, 11.064, 20.447], [11.58, 8.106, 20.596], [7.194, 12.519, 21.557], [8.669, 15.278, 21.817], [9.335, 13.169, 21.047], [12.009, 15.894, 21.558], [9.938, 16.38, 20.602], [11.602, 13.768, 20.756], [12.454, 7.048, 22.172], [14.193, 9.803, 21.986], [14.613, 7.628, 21.388], [17.381, 10.398, 20.882], [15.197, 11.109, 20.694], [16.608, 8.231, 20.449], [12.534, 12.482, 22.106], [14.159, 15.343, 22.243], [14.672, 13.178, 21.529], [17.348, 15.949, 21.119], [15.067, 16.482, 20.747], [16.684, 13.844, 20.626], [0.846, 6.821, 17.858], [2.495, 9.347, 17.828], [-0.015, -0.017, 17.88], [1.651, 2.551, 17.891], [3.342, 5.095, 17.888], [5.003, 7.658, 17.88], [6.661, 10.208, 17.828], [4.141, 0.83, 17.871], [5.835, 3.379, 17.899], [7.488, 5.951, 17.821], [9.144, 8.489, 17.82], [8.324, 1.698, 17.825], [9.979, 4.271, 17.88], [7.106, 8.075, 17.851], [8.703, 10.627, 17.854], [6.231, 1.253, 17.877], [7.907, 3.827, 17.907], [9.574, 6.401, 17.855], [0.405, 8.949, 17.868], [2.063, 0.425, 17.91], [10.382, 2.137, 17.88], [1.253, 4.693, 17.917], [2.924, 7.232, 17.893], [4.571, 9.754, 17.868], [3.739, 2.971, 17.919], [5.427, 5.532, 17.898], [9.566, 6.376, 15.724], [0.416, 8.927, 15.724], [8.734, 10.627, 15.724], [10.398, 2.125, 15.724], [1.248, 4.676, 15.724], [2.912, 7.226, 15.724], [4.575, 9.777, 15.724], [2.08, 0.425, 15.724], [3.743, 2.976, 15.724], [5.407, 5.526, 15.724], [7.071, 8.077, 15.724], [6.239, 1.275, 15.724], [7.902, 3.826, 15.724], [4.991, 7.652, 15.742], [6.655, 10.202, 15.742], [4.159, 0.85, 15.742], [5.823, 3.401, 15.742], [7.487, 5.951, 15.742], [9.15, 8.502, 15.742], [0.0, 0.0, 15.742], [8.318, 1.7, 15.742], [9.982, 4.251, 15.742], [0.832, 6.801, 15.742], [2.496, 9.352, 15.742], [1.664, 2.55, 15.742], [3.327, 5.101, 15.742], [7.487, 5.951, 13.552], [9.15, 8.502, 13.552], [6.655, 10.202, 13.552], [8.318, 1.7, 13.552], [9.982, 4.251, 13.552], [0.832, 6.801, 13.552], [2.496, 9.352, 13.552], [0.0, 0.0, 13.552], [1.664, 2.55, 13.552], [3.327, 5.101, 13.552], [4.991, 7.652, 13.552], [4.159, 0.85, 13.552], [5.823, 3.401, 13.552], [2.912, 7.226, 13.552], [4.575, 9.777, 13.552], [2.08, 0.425, 13.552], [3.743, 2.976, 13.552], [5.407, 5.526, 13.552], [7.071, 8.077, 13.552], [8.734, 10.627, 13.552], [6.239, 1.275, 13.552], [7.902, 3.826, 13.552], [9.566, 6.376, 13.552], [0.416, 8.927, 13.552], [10.398, 2.125, 13.552], [1.248, 4.676, 13.552], [5.407, 5.526, 11.372], [7.071, 8.077, 11.372], [4.575, 9.777, 11.372], [6.239, 1.275, 11.372], [7.902, 3.826, 11.372], [9.566, 6.376, 11.372], [0.416, 8.927, 11.372], [8.734, 10.627, 11.372], [10.398, 2.125, 11.372], [1.248, 4.676, 11.372], [2.912, 7.226, 11.372], [2.08, 0.425, 11.372], [3.743, 2.976, 11.372], [0.832, 6.801, 11.366], [2.496, 9.352, 11.366], [0.0, 0.0, 11.366], [1.664, 2.55, 11.366], [3.327, 5.101, 11.366], [4.991, 7.652, 11.366], [6.655, 10.202, 11.366], [4.159, 0.85, 11.366], [5.823, 3.401, 11.366], [7.487, 5.951, 11.366], [9.15, 8.502, 11.366], [8.318, 1.7, 11.366], [9.982, 4.251, 11.366], [3.327, 5.101, 9.207], [4.991, 7.652, 9.207], [2.496, 9.352, 9.207], [4.159, 0.85, 9.207], [5.823, 3.401, 9.207], [7.487, 5.951, 9.207], [9.15, 8.502, 9.207], [6.655, 10.202, 9.207], [8.318, 1.7, 9.207], [9.982, 4.251, 9.207], [0.832, 6.801, 9.207], [0.0, 0.0, 9.207], [1.664, 2.55, 9.207], [9.566, 6.376, 9.19], [0.416, 8.927, 9.19], [8.734, 10.627, 9.19], [10.398, 2.125, 9.19], [1.248, 4.676, 9.19], [2.912, 7.226, 9.19], [4.575, 9.777, 9.19], [2.08, 0.425, 9.19], [3.743, 2.976, 9.19], [5.407, 5.526, 9.19], [7.071, 8.077, 9.19], [6.239, 1.275, 9.19], [7.902, 3.826, 9.19], [1.248, 4.676, 7.103], [2.912, 7.226, 7.103], [0.416, 8.927, 7.103], [2.08, 0.425, 7.103], [3.743, 2.976, 7.103], [5.407, 5.526, 7.103], [7.071, 8.077, 7.103], [4.575, 9.777, 7.103], [6.239, 1.275, 7.103], [7.902, 3.826, 7.103], [9.566, 6.376, 7.103], [8.734, 10.627, 7.103], [10.398, 2.125, 7.103], [7.487, 5.951, 7.0], [9.15, 8.502, 7.0], [6.655, 10.202, 7.0], [8.318, 1.7, 7.0], [9.982, 4.251, 7.0], [0.832, 6.801, 7.0], [2.496, 9.352, 7.0], [0.0, 0.0, 7.0], [1.664, 2.55, 7.0], [3.327, 5.101, 7.0], [4.991, 7.652, 7.0], [4.159, 0.85, 7.0], [5.823, 3.401, 7.0]]}, "structure_after_dft": {"cell_A": [[10.814, 0.0, 0.0], [0.0, 11.052, 0.0], [0.0, 0.0, 29.243]], "symbols": ["S", "S", "Pd", "Pd", "S", "S", "S", "S", "Pd", "Pd", "S", "S", "S", "S", "Pd", "Pd", "S", "S", "S", "S", "Pd", "Pd", "S", "S", "Ti", "Ti", "Ti", "Ti", "Ti", "Ti", "Ti", "Ti", "Ti", "Ti", "Ti", "Ti", "Ti", "C", "C", "C", "C", "C", "C", "C", "C", "C", "C", "C", "C", "C", "Ti", "Ti", "Ti", "Ti", "Ti", "Ti", "Ti", "Ti", "Ti", "Ti", "Ti", "Ti", "Ti", "C", "C", "C", "C", "C", "C", "C", "C", "C", "C", "C", "C", "C", "Ti", "Ti", "Ti", "Ti", "Ti", "Ti", "Ti", "Ti", "Ti", "Ti", "Ti", "Ti", "Ti", "C", "C", "C", "C", "C", "C", "C", "C", "C", "C", "C", "C", "C", "Ti", "Ti", "Ti", "Ti", "Ti", "Ti", "Ti", "Ti", "Ti", "Ti", "Ti", "Ti", "Ti", "C", "C", "C", "C", "C", "C", "C", "C", "C", "C", "C", "C", "C", "Ti", "Ti", "Ti", "Ti", "Ti", "Ti", "Ti", "Ti", "Ti", "Ti", "Ti", "Ti", "Ti", "C", "C", "C", "C", "C", "C", "C", "C", "C", "C", "C", "C", "C", "Ti", "Ti", "Ti", "Ti", "Ti", "Ti", "Ti", "Ti", "Ti", "Ti", "Ti", "Ti", "Ti", "C", "C", "C", "C", "C", "C", "C", "C", "C", "C", "C", "C", "C"], "positions_A": [[7.167, 7.005, 21.566], [8.769, 9.68, 21.376], [9.328, 7.531, 20.826], [12.084, 10.308, 21.262], [10.076, 11.019, 20.435], [11.594, 8.062, 20.542], [7.217, 12.466, 21.621], [8.703, 15.226, 21.831], [9.346, 13.111, 21.073], [12.032, 15.842, 21.464], [9.941, 16.326, 20.543], [11.619, 13.695, 20.723], [12.472, 6.968, 22.142], [14.185, 9.733, 22.025], [14.631, 7.577, 21.374], [17.402, 10.353, 20.93], [15.208, 11.04, 20.717], [16.639, 8.195, 20.458], [12.544, 12.428, 22.128], [14.16, 15.28, 22.231], [14.689, 13.126, 21.516], [17.379, 15.89, 21.123], [15.1, 16.429, 20.73], [16.723, 13.781, 20.639], [0.846, 6.827, 17.832], [2.497, 9.352, 17.8], [-0.02, -0.011, 17.836], [1.653, 2.551, 17.862], [3.34, 5.104, 17.858], [5.008, 7.659, 17.837], [6.662, 10.205, 17.799], [4.146, 0.831, 17.832], [5.834, 3.38, 17.856], [7.49, 5.954, 17.794], [9.141, 8.498, 17.791], [8.317, 1.702, 17.797], [9.977, 4.273, 17.85], [7.103, 8.074, 17.856], [8.702, 10.628, 17.865], [6.237, 1.25, 17.901], [7.908, 3.827, 17.922], [9.567, 6.406, 17.878], [0.407, 8.946, 17.886], [2.068, 0.418, 17.933], [10.377, 2.136, 17.91], [1.258, 4.694, 17.945], [2.925, 7.234, 17.914], [4.571, 9.758, 17.888], [3.74, 2.966, 17.946], [5.43, 5.529, 17.922], [9.566, 6.376, 15.697], [0.416, 8.927, 15.697], [8.734, 10.627, 15.697], [10.398, 2.125, 15.697], [1.248, 4.676, 15.697], [2.912, 7.226, 15.697], [4.575, 9.777, 15.697], [2.08, 0.425, 15.697], [3.743, 2.976, 15.697], [5.407, 5.526, 15.697], [7.071, 8.077, 15.697], [6.239, 1.275, 15.697], [7.902, 3.826, 15.697], [4.991, 7.652, 15.726], [6.655, 10.202, 15.726], [4.159, 0.85, 15.726], [5.823, 3.401, 15.726], [7.487, 5.951, 15.726], [9.15, 8.502, 15.726], [0.0, 0.0, 15.726], [8.318, 1.7, 15.726], [9.982, 4.251, 15.726], [0.832, 6.801, 15.726], [2.496, 9.352, 15.726], [1.664, 2.55, 15.726], [3.327, 5.101, 15.726], [7.487, 5.951, 13.546], [9.15, 8.502, 13.546], [6.655, 10.202, 13.546], [8.318, 1.7, 13.546], [9.982, 4.251, 13.546], [0.832, 6.801, 13.546], [2.496, 9.352, 13.546], [0.0, 0.0, 13.546], [1.664, 2.55, 13.546], [3.327, 5.101, 13.546], [4.991, 7.652, 13.546], [4.159, 0.85, 13.546], [5.823, 3.401, 13.546], [2.912, 7.226, 13.556], [4.575, 9.777, 13.556], [2.08, 0.425, 13.556], [3.743, 2.976, 13.556], [5.407, 5.526, 13.556], [7.071, 8.077, 13.556], [8.734, 10.627, 13.556], [6.239, 1.275, 13.556], [7.902, 3.826, 13.556], [9.566, 6.376, 13.556], [0.416, 8.927, 13.556], [10.398, 2.125, 13.556], [1.248, 4.676, 13.556], [5.407, 5.526, 11.388], [7.071, 8.077, 11.388], [4.575, 9.777, 11.388], [6.239, 1.275, 11.388], [7.902, 3.826, 11.388], [9.566, 6.376, 11.388], [0.416, 8.927, 11.388], [8.734, 10.627, 11.388], [10.398, 2.125, 11.388], [1.248, 4.676, 11.388], [2.912, 7.226, 11.388], [2.08, 0.425, 11.388], [3.743, 2.976, 11.388], [0.832, 6.801, 11.372], [2.496, 9.352, 11.372], [0.0, 0.0, 11.372], [1.664, 2.55, 11.372], [3.327, 5.101, 11.372], [4.991, 7.652, 11.372], [6.655, 10.202, 11.372], [4.159, 0.85, 11.372], [5.823, 3.401, 11.372], [7.487, 5.951, 11.372], [9.15, 8.502, 11.372], [8.318, 1.7, 11.372], [9.982, 4.251, 11.372], [3.327, 5.101, 9.238], [4.991, 7.652, 9.238], [2.496, 9.352, 9.238], [4.159, 0.85, 9.238], [5.823, 3.401, 9.238], [7.487, 5.951, 9.238], [9.15, 8.502, 9.238], [6.655, 10.202, 9.238], [8.318, 1.7, 9.238], [9.982, 4.251, 9.238], [0.832, 6.801, 9.238], [0.0, 0.0, 9.238], [1.664, 2.55, 9.238], [9.566, 6.376, 9.203], [0.416, 8.927, 9.203], [8.734, 10.627, 9.203], [10.398, 2.125, 9.203], [1.248, 4.676, 9.203], [2.912, 7.226, 9.203], [4.575, 9.777, 9.203], [2.08, 0.425, 9.203], [3.743, 2.976, 9.203], [5.407, 5.526, 9.203], [7.071, 8.077, 9.203], [6.239, 1.275, 9.203], [7.902, 3.826, 9.203], [1.248, 4.676, 7.12], [2.912, 7.226, 7.12], [0.416, 8.927, 7.12], [2.08, 0.425, 7.12], [3.743, 2.976, 7.12], [5.407, 5.526, 7.12], [7.071, 8.077, 7.12], [4.575, 9.777, 7.12], [6.239, 1.275, 7.12], [7.902, 3.826, 7.12], [9.566, 6.376, 7.12], [8.734, 10.627, 7.12], [10.398, 2.125, 7.12], [7.487, 5.951, 7.009], [9.15, 8.502, 7.009], [6.655, 10.202, 7.009], [8.318, 1.7, 7.009], [9.982, 4.251, 7.009], [0.832, 6.801, 7.009], [2.496, 9.352, 7.009], [0.0, 0.0, 7.009], [1.664, 2.55, 7.009], [3.327, 5.101, 7.009], [4.991, 7.652, 7.009], [4.159, 0.85, 7.009], [5.823, 3.401, 7.009]]}}], "notes_on_the_results": {"notes": ["some of the sheet's atoms lie about a bond's length from the contact's, so mixed states may lie in its gap"]}, "run_times": ["starting structure from the learned potential PET-MAD, 2 runs (154 to 180 atoms): 84 to 104 s each on 16 vCPUs (AMD EPYC).", "r²SCAN+rVV10 relaxation in our DFT code, 2 runs (154 to 180 atoms): 600 to 1,519 s each on 60 vCPUs (AMD EPYC, Intel Xeon).", "r²SCAN+rVV10 single point in our DFT code, 2 runs (154 to 180 atoms): 235 to 251 s each on 60 vCPUs (AMD EPYC, Intel Xeon).", "r²SCAN+rVV10 single points on the whole and its two parts in our DFT code, 2 runs (154 to 180 atoms): 215 to 1,024 s each on 60 vCPUs (AMD EPYC)."]}